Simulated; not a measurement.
{"formula": "Ca2LaSb2", "space_group": "P-3m1", "property": "Mössbauer parameters", "of": {"nucleus": "121Sb"}, "method": {"name": "r²SCAN+rVV10", "program": "dft", "known_error": "In our tests its isomer shifts missed 16 measured ones by 0.5 mm/s on average, and its quadrupole couplings missed 83 measured ones of various elements, three of them Sb's, by 10% in the median."}, "notes": ["The parameters are for atoms at rest. Velocities are for the γ ray of 37.13 keV. The coupling is eQVzz, for the ground level's tabulated quadrupole moment Q of −543 mb (Stone, IAEA, INDC(NDS)-0833, 2021).", "The isomer shift is against InSb, from the density at the nucleus by a straight line that is fitted to the measured shifts of 16 sites. In our tests that line put InSb itself at +0.47 mm/s, and not at zero. How well it ranks similar crystals hasn't been tested.", "Spin–orbit coupling is left out, which can move the gradients at and beside Sb. In our tests it moved some heavy elements' by next to nothing, and Bi's in Bi₂Se₃ by over half."], "values": {"sites": {"Sb": {"isomer_shift_mm_per_s": 1.51, "quadrupole_coupling_mm_per_s": -1.27, "Vzz_1e21_V_per_m2": 2.89, "asymmetry": 0, "Vzz_axis": "along c (towards a neighbouring Ca)"}}}, "structure": {"cell": {"a": 4.972, "c": 7.944}, "sites": [["La", "1a", 0, 0, 0], ["Ca", "2d", "1/3", "2/3", 0.3608], ["Sb", "2d", "1/3", "2/3", 0.7747]], "relaxed_in": "r²SCAN+rVV10", "starting_structure": "a guess, made by putting other elements into a known structure and scaling its cell"}, "ground_state": {"method": "r²SCAN+rVV10", "program": "dft", "energy_above_hull_meV_per_atom": 96, "magnetic_order": "none"}, "notes_on_the_results": {"notes": ["By Löwdin's projections, Sb's valence shell holds 1.56 s and 4.16 p electrons, of which the p orbital along the axis of Vzz holds 1.38 electrons, and the two across it 1.39 each on average. These counts move charge from anions to cations, so they compare only between sites with like neighbours, and to about 0.03 electron. In our tests an imbalance of under 0.2 electron followed the gradient poorly. In a few test crystals an s electron was worth about −19 mm/s of shift, and a p electron +1."]}, "run_times": {"this_property": ["r²SCAN+rVV10 single point with electric field gradients, 2 runs (5 atoms): 7 s (1,352 k-points) and 9 s (3,087 k-points) on 16 vCPUs (AMD EPYC).", "r²SCAN+rVV10 single point (5 atoms, 700 k-points): 17 s on 4 vCPUs (AMD EPYC).", "Together these used 5.4 vCPU-minutes."]}}